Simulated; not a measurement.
{"formula": "SnGeTe2", "space_group": "Pm", "property": "surface energy and band edges", "of": {"face": "(1 0 -1)", "terminations": ["half a plane of Sn, with Ge at 0.23 Å beneath it as cut", "half a plane of Sn, with 2 Te at 2.06 Å beneath it as cut"]}, "method": {"name": "r²SCAN+rVV10 on a slab", "program": "dft"}, "notes": ["The cut leaves half of one plane on each side, and a face that ends in a whole plane can have very different values.", "The cut breaks 9.2 Sn–Te (3.03 to 3.22 Å) bonds per nm², besides 9.2 Ge–Te (3.41 to 3.45 Å) contacts, for the two new faces together.", "The slab's two sides differ, so its energy and stress are their means, and any pair of numbers is in the order of the terminations.", "The slab is bare and stoichiometric. A learned potential (PET-OMat) chose its cut.", "The values leave out spin–orbit coupling.", "The remaining notes are on the crystal's structure and ground state.", "With spin–orbit coupling a gap in r²SCAN+rVV10 is usually too narrow, so it needn't be nearer the real one than the gap without."], "caution": "Some of these results are doubtful; see the notes after them.", "values": {"mean_surface_energy_J_per_m2": null, "ionisation_energy_eV": null, "electron_affinity_eV": null}, "structure": {"cell": {"a": 4.478, "b": 4.32, "c": 6.234, "beta": 92.43}, "sites": [["Sn", "1a", 0, 0, 0], ["Ge", "1b", 0.4589, 0.5, 0.5198], ["Te", "1a", 0.0429, 0, 0.4858], ["Te", "1b", 0.5253, 0.5, 0.9706]], "relaxed_in": "r²SCAN+rVV10", "starting_structure": "an ordered model of a disordered alloy, made by putting other elements into a structure from the Materials Project or the Crystallography Open Database and relaxing it with the learned potential PET-OMat", "slab": {"atoms": 48, "thickness_A": 22.3, "surface_cell": {"a": 7.52, "b": 8.64, "gamma": 90.0}}}, "ground_state": {"method": "r²SCAN+rVV10", "program": "dft", "energy_above_hull_meV_per_atom": 34, "magnetic_order": "none"}, "notes_on_the_results": {"notes": ["As cut, the slab seems to have an electric field inside, from a polar cut or from charge that passes between its sides, and it wasn't relaxed. Another termination of this face needn't have one. Such a field tilts a slab's levels, and makes its energy depend on its thickness. So its figures are unreliable, and none is given as a value.", "The remaining notes are on the crystal's structure and ground state.", "In r²SCAN+rVV10, a gap as narrow as this crystal's is often half the real one, or less."], "on_the_method": {"known_error": "None applies, since it gives no value."}}, "run_times": {"this_property": ["The learned potential PET-OMat, first guess at the structure, which DFT may not use (4 atoms): 8 s on 4 vCPUs (Intel Xeon).", "The learned potential PET-OMat, screening and relaxations of candidate slabs, 6 runs (at most 128 atoms): from 26 s (1 face) to 1.8 min (13 faces) on 16 vCPUs, summing to 4.3 min.", "r²SCAN+rVV10 single point, 18 runs: from 13 s (32 atoms, 6 k-points, cell with vacuum) to 78 s (48 atoms, 20 k-points, cell with vacuum) on 16 vCPUs (AMD EPYC), summing to 10 min.", "r²SCAN+rVV10 single point, 6 runs: from 11 s (4 atoms, 280 k-points) to 30 s (8 atoms, 160 k-points) on 4 vCPUs, summing to 1.8 min.", "r²SCAN+rVV10 relaxation in a fixed cell, 4 runs (12 k-points, cell with vacuum): from 52 s (32 atoms, 7 steps) to 91 s (32 atoms, 5 steps) on 16 vCPUs, summing to 4.9 min.", "r²SCAN+rVV10 single point with band energies, 2 runs (48 atoms, 20 k-points, bands at 20 k-points, cell with vacuum): 1.9 to 2.3 min each on 16 vCPUs (AMD EPYC).", "r²SCAN+rVV10 single point with band energies, 2 runs (4 atoms, bands at 1 k-point): 9 s (144 k-points) and 9 s (168 k-points) on 4 vCPUs (AMD EPYC).", "HSE06 single point with band energies, 3 runs (4 atoms, 144 k-points, bands at 5 k-points): 19 to 25 s each on 16 vCPUs (AMD EPYC), summing to 64 s.", "HSE06 single point, 2 runs (32 atoms, 6 k-points, cell with vacuum): 13 to 15 min each on 16 vCPUs (AMD EPYC).", "Together these used 14 vCPU-hours.", "These runs were for 9 cuts of its faces together."]}}